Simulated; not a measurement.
{"formula": "AgI", "space_group": "P6_3mc", "property": "the gap's shift by zero-point motion and by warming, and its slope", "method": {"name": "the gap with temperature, starting from the crystal as relaxed in r²SCAN+rVV10", "program": "VASP 6.6.1; our DFT code; the learned potential PET-OMAD", "settings": {"functional": "r2SCAN"}, "run_in": "r²SCAN", "in_general": "Second-order perturbation theory (Allen, Heine and Cardona, non-adiabatic) shifts the ground state's band edges by PBEsol's or r²SCAN's harmonic phonons, corrected for long polar waves. Thermal expansion comes from a learned potential, which relaxes the crystal itself, and its effect from the ground state's method. Anharmonicity, spin–orbit coupling and excitons are omitted. PBE's zero-point shifts mostly lie within 25% of measured ones (Miglio and others, 2020), and slopes are usually too gentle. A run that names no functional takes r²SCAN where the tool allows that for the crystal, and otherwise PBEsol. In our tests on 15 crystals, r²SCAN's zero-point shifts were 40% over measured ones at the median. PBEsol's shifts are ABINIT's or Quantum ESPRESSO 7.5's, with our own pseudopotentials. r²SCAN's are VASP's, from displaced supercells. Our scripts join the sums and work out α, the expansion, supercells' force constants and, outside ABINIT, the longest waves."}, "caution": "Some of these results are doubtful; see the notes after them.", "structure": {"cell": {"a": 4.605, "c": 7.538}, "sites": [["Ag", "2b", "1/3", "2/3", 0], ["I", "2b", "1/3", "2/3", 0.3742]], "relaxed_in": "r²SCAN+rVV10", "starting_structure": "a measured one from the Crystallography Open Database"}, "values": {"zero-point_shift_of_the_gap_with_r²SCAN's_phonons_in_meV": null, "shift_of_the_gap_at_300_K_from_the_static_crystal's_with_r²SCAN's_phonons_in_meV": null, "change_of_the_gap_with_temperature_near_300_K_with_r²SCAN's_phonons_in_meV/K": null, "change_of_the_gap_with_temperature_near_300_K_at_a_fixed_lattice_with_r²SCAN's_phonons_in_meV/K": null, "zero-point_shift_of_the_gap_at_a_fixed_lattice_with_r²SCAN's_phonons_in_meV": null, "shift_of_the_gap_at_300_K_at_a_fixed_lattice_with_r²SCAN's_phonons_in_meV": null, "band_gap_at_300_K_with_r²SCAN's_phonons_in_eV": null, "Fröhlich_coupling_α_of_the_more_strongly_coupled_carrier_with_r²SCAN's_phonons": null}, "notes_on_the_results": {"notes": ["The gap with temperature, by the non-adiabatic theory of Allen, Heine and Cardona in VASP, with r²SCAN's electrons and harmonic phonons in the ground state's own cell: not settled. With harmonic phonons, Ag would move by over 0.25 Å along each axis at 300 K, which is too far for this theory. What was calculated follows, but may be far off, and counts as no value. Between the ground state's band edges this calculation has a gap of 1.82 eV.", "At a fixed lattice, zero-point motion moves the valence edge (at Γ) by +18 meV and the conduction edge (at Γ) by −17, and so the gap by −35. At 300 K these are −48, −107 and −59 meV.", "For comparison, the long-range field of polar phonons alone would bind a hole by 22 meV (α = 1.5, with ⟨√m⟩² = 0.82 electron masses), and an electron by 11 meV (α = 0.75, with ⟨√m⟩² = 0.2 electron masses). That is Fröhlich's αħω, with ε∞ = 4.7, ε₀ = 6.3 and a mean polar phonon of 15 meV. The Born charges and ε∞ are by perturbation theory in our DFT code, with r²SCAN.", "The phonons' mean energy is 9 meV. The atoms' root mean square displacements along one axis at 0 and 300 K are, in pm: Ag 6.4 and 28.0; I 5.3 and 23.3.", "The thermal expansion is left out, since in the learned potential PET-OMAD, which relaxes the structure in place of DFT, some modes change so steeply with strain that the approximation fails by 300 K, as it does near a soft mode or in a very anharmonic crystal. Taken at face value it gives a mean linear coefficient of 5.2 × 10⁻⁶/K.", "Without the expansion there are no totals. At a fixed lattice, the gap changes by −0.117 meV/K near 300 K. None of these shifts is settled.", "The phonons were calculated in one supercell, of 72 atoms and with one wave vector for its electrons, and interpolated to a mesh of 24×24×16, with a correction for longer polar waves. Halving that mesh moves the shifts at 0 and 300 K by 11 and 18 meV, and the slope by 0.11 meV/K, which is too much to trust them. The sum's broadening, of 20 meV, makes the polar phonons' part of the slope a tenth or two too steep. The interpolation has the atoms' dipoles but not their quadrupoles, which overstates the piezoelectric coupling to sound, and can steepen the gap's fall by a few hundredths of a meV/K. A few long sound waves come out imaginary or next to zero from the interpolation, and the imaginary ones are left out. Ag and I move so far that anharmonicity, which is left out, probably matters at 300 K. Spin–orbit coupling is left out, which with I can change an edge and its shift."]}, "run_times": {"this_calculation": ["Our DFT code, r²SCAN single point (4 atoms, 144 k-points): 3 s on 4 vCPUs (AMD EPYC).", "Our DFT code, r²SCAN DFPT permittivity and Born charges with their ground state (4 atoms, 144 k-points, 600-point k-mesh for the field's response in a reduced basis): 1.7 min on 4 vCPUs (AMD EPYC).", "The learned potential PET-OMAD, relaxation, and quasi-harmonic phonons in supercells (4-atom unit cell): 50 s on 4 vCPUs (Intel Xeon)."]}}